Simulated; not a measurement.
{"formula": "Fe4Co", "space_group": "I4/mmm", "property": "Bader charges", "method": {"name": "r²SCAN, with Bader's analysis of the density", "program": "our DFT code", "known_error": "In our tests on over 100 crystals, our DFT code's and VASP's mean charges of an element differed by 0.01 e in the median, and by about 0.3 e at most, in perchlorates, where our DFT code's match a calculation with all the electrons."}, "notes": ["Sites are numbered by element in the order of the structure's list, and are given only where an element's atoms differ by 0.05 e or more.", "A Bader charge is not an oxidation state: in a salt it's usually smaller, and in an alloy it also counts how the atoms share the space.", "Our own script averages the atoms' charges, and gives any maximum of the density on a bond between two like atoms of a non-metal or metalloid to those atoms.", "Electrons between the atoms, as in an electride, count as an atom's unless the density has a maximum there.", "The remaining notes are on the crystal's structure and ground state.", "r²SCAN can give a metal moments that are too large, or that the real one lacks, and can choose the wrong order."], "structure": {"cell": {"a": 2.835, "c": 14.357}, "sites": [["Fe", "4e", 0, 0, 0.2003], ["Fe", "4e", 0, 0, 0.4022], ["Co", "2a", 0, 0, 0]], "relaxed_in": "r²SCAN", "starting_structure": "a calculated one from the Alexandria database"}, "values": {"mean_charges_e": {"Fe": 0.06, "Co": -0.26}, "charges_of_unlike_sites_e": {"Fe1": 0.0, "Fe2": 0.13}, "mean_basin_volumes_Å3": {"Fe": 11.5, "Co": 11.9}}, "ground_state": {"method": "r²SCAN", "program": "our DFT code", "energy_above_hull_meV_per_atom": 0, "magnetic_order": "ferromagnetic"}, "run_times": {"this_property": ["Our DFT code, r²SCAN single point with Bader charges (5 atoms, 1,600 k-points, spin-polarised): 42 s on 4 vCPUs (AMD EPYC)."]}}